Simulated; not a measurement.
{"formula": "HgGa2S4", "space_group": "I-4", "property": "lattice thermal conductivity", "of": {"temperature_K": 300}, "method": {"name": "the phonons' Boltzmann equation with three-phonon, four-phonon and isotope scattering, and wave-like tunnelling between branches, on forces from r²SCAN", "program": "The DFT code, phono3py 4.13 and FourPhonon 1.3, with our own scripts for the force constants", "known_error": "In our test of r²SCAN near 300 K on 44 crystals that are bonded in three dimensions, it lay typically 13% above single crystals' measured values and 50% above polycrystals', and one in ten was off by a factor of 2."}, "notes": ["The conductivity is a mean over directions, for the perfect lattice as it is at 0 K, whether or not that survives to this temperature.", "The force constants were fitted to the forces in 206 randomly displaced supercells, with Born charges found by perturbation theory with r²SCAN.", "The strongest bonds set the cubic forces' share, which says little of a loosely held atom.", "The carriers' medians are weighted by the heat that each mode carries, and that of the free path needn't be the product of the other two. These medians follow whichever modes still carry the heat, so more scattering can raise them.", "Branches are counted from the lowest at each wavevector.", "The phonons' mesh has 1,694 wavevectors, and a listed mode's share of the heat is that of all its equivalent wavevectors together. The modes nearest Γ also stand for the longer waves that the mesh misses, so their shares, and those of the lowest frequencies, depend on the mesh. The four-phonon rates are sampled at random, so the lifetime and share of a mode that is scattered mostly that way can be far off.", "Tunnelling between branches is in the conductivity, and is left out of the shares of the heat and of the medians.", "An element's sites are numbered in the order in which the structure lists them.", "Wavevectors q are in the reciprocal axes of the conventional cell.", "The values leave out spin–orbit coupling.", "The remaining notes are on the crystal's structure and ground state.", "The gap in r²SCAN is typically 20 to 30% too narrow, by our tests."], "caution": "The crystal's structure or ground state is in some doubt; see the notes after the results.", "values": {"conductivity_W_per_m_K": 2.4, "conductivity_by_axis_W_per_m_K": {"a": 2.4, "b": 2.4, "c": 2.3}, "isotopically_pure_conductivity_W_per_m_K": 2.4, "conductivity_in_100_nm_grains_W_per_m_K": 1.3, "conductivity_by_axis_within_one_100_nm_grain_W_per_m_K": {"a": 1.3, "b": 1.3, "c": 1.3}, "frequency_below_which_heat_is_carried_in_100_nm_grains_cm-1": {"50%": 43, "90%": 121}, "percent_of_heat_by_the_lowest_three_branches_in_100_nm_grains": 56, "lattice_thermal_diffusivity_mm2_per_s": 1.5, "isochoric_heat_capacity_MJ_per_m3_K": 1.63, "heat_carriers": {"median_free_path_nm": 92, "median_speed_km_per_s": 2.0, "median_lifetime_ps": 51, "percent_of_heat_capacity_that_carries_half_the_heat": 0.28}, "frequency_below_which_heat_is_carried_cm-1": {"50%": 26, "90%": 96}, "percent_of_heat_by_frequency_cm-1": {"0 to 20": 40, "20 to 40": 30, "40 to 60": 6, "60 to 80": 7, "80 to 100": 9, "100 to 120": 3, "120 to 140": 2, "over 140": 4}, "percent_of_heat_by_branch": {"1": 26, "2": 20, "3": 30, "4": 4, "5": 3, "6": 10, "7 to 21": 7}, "modes_that_carry_the_most_heat": [{"branch": 3, "at": "q = (1/11, 0, 0)", "equivalent_wavevectors": 4, "frequency_cm-1": 19, "speed_km_per_s": 3.4, "lifetime_ps": 130, "percent_of_heat": 7.8}, {"branch": 1, "at": "q = (1/11, 0, 0)", "equivalent_wavevectors": 4, "frequency_cm-1": 12, "speed_km_per_s": 2.2, "lifetime_ps": 290, "percent_of_heat": 7.5}, {"branch": 3, "at": "q = (0, 0, 1/7)", "equivalent_wavevectors": 2, "frequency_cm-1": 17, "speed_km_per_s": 3.4, "lifetime_ps": 290, "percent_of_heat": 7.2}, {"branch": 3, "at": "q = (1/11, 0, 1/7)", "equivalent_wavevectors": 8, "frequency_cm-1": 27, "speed_km_per_s": 3.4, "lifetime_ps": 57, "percent_of_heat": 5.5}, {"branch": 2, "at": "q = (1/11, 0, 0)", "equivalent_wavevectors": 4, "frequency_cm-1": 13, "speed_km_per_s": 2.3, "lifetime_ps": 120, "percent_of_heat": 3.3}, {"branch": 1, "at": "q = (1/11, 0, 1/7)", "equivalent_wavevectors": 8, "frequency_cm-1": 12, "speed_km_per_s": 1.6, "lifetime_ps": 150, "percent_of_heat": 3.3}, {"branch": 3, "at": "q = (1/11, 1/11, 0)", "equivalent_wavevectors": 4, "frequency_cm-1": 28, "speed_km_per_s": 3.4, "lifetime_ps": 62, "percent_of_heat": 3.1}, {"branch": 2, "at": "q = (1/11, 0, 1/7)", "equivalent_wavevectors": 8, "frequency_cm-1": 19, "speed_km_per_s": 2.4, "lifetime_ps": 59, "percent_of_heat": 2.8}], "heat_capacity_weighted_anharmonic_linewidth_percent_of_frequency": 2.0, "cubic_forces_at_classical_thermal_displacements_percent_of_harmonic": 19, "four_phonon_percent_of_heat_carrying_phonons_scattering": 16, "tunnelling_percent_of_conductivity": 3}, "structure": {"cell": {"a": 5.588, "c": 10.26}, "sites": [["Hg", "2a", 0, 0, 0], ["Ga", "2b", 0, 0, 0.5], ["Ga", "2c", 0, 0.5, 0.25], ["S", "8g", 0.2306, 0.2269, 0.6365]], "relaxed_in": "r²SCAN", "starting_structure": "a measured one from the Crystallography Open Database"}, "ground_state": {"method": "r²SCAN", "program": "dft", "energy_above_hull_meV_per_atom": 0, "magnetic_order": "none"}, "notes_on_the_results": {"notes": ["The conductivity would be 20% higher without four-phonon scattering, and unchanged in the relaxation-time approximation.", "Our own correction for the longest sound waves, which phono3py's mesh samples poorly, gives 18% of the conductivity.", "The grains' walls are taken to scatter every phonon. The conductivity in grains includes 0.08 W/(m K) of tunnelling, which was calculated again with the walls' scattering added to the modes' widths. The values by axis within one grain include tunnelling.", "Tunnelling isn't calculated again for the mean values without four-phonon scattering and with one isotope of each element, but is held at 0.08 W/(m K).", "By the fitted force constants, the lowest optical mode at Γ is 54 cm⁻¹, moving the atoms mostly along c, with 51% of its kinetic energy on Hg, 34% on Ga (28% on Ga1) and 15% on S; and the lowest mode of the waves that double the cell, at q = (1/2, 0, 1/2), is 33 cm⁻¹, moving the atoms mostly along c, with 79% of its kinetic energy on Hg, 11% on Ga and 10% on S. Under 40 cm⁻¹ the fit can be off by tens of cm⁻¹, and can hide a weak instability. A mode can be low because its atoms are heavy, so these shares needn't show which atom is held most loosely.", "A separate calculation of its harmonic spectrum, by frozen waves, found no imaginary mode at its own wavevectors.", "The remaining notes are on the crystal's structure and ground state.", "Learned potentials relaxed some other structures of this formula and put them higher, and DFT didn't calculate them, so one may still be lower."]}, "run_times": {"this_property": ["Drawing of randomly displaced supercells: 1 s on 4 vCPUs (AMD EPYC).", "r²SCAN single point, 34 runs: from 7 s (21 atoms, 32 k-points) to 16 s (35 atoms, 24 k-points) on 16 vCPUs (AMD EPYC), summing to 5.8 min.", "r²SCAN single point, 176 runs: from 9 s (28 atoms, 2×2×2 k-mesh) to 28 s (35 atoms, 9 k-points) on 4 vCPUs, summing to 49 min.", "r²SCAN DFPT permittivity and Born charges with their ground state (7 atoms, 5×5×5 k-mesh, further k-points of its own for the field's response): 23 s on 16 vCPUs (AMD EPYC).", "phono3py and FourPhonon, phonon Boltzmann transport with three-phonon scattering and randomly sampled four-phonon processes, after a fit of force constants to given forces (7 atoms, 1,694 three-phonon q-points): 3.6 min on 16 vCPUs (Intel Xeon).", "Together these used 5.9 vCPU-hours."]}}